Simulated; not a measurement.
{"title": "Dissociative adsorption, on bare cubic TaN(100), distorted: MeOH dissociates at a bond to H", "sort": "dissociative adsorption", "process": "Steps of this sort occur in chemical vapour and atomic layer deposition. These molecules and this surface are one of many combinations that were calculated for comparison, and need not be a working process.", "equation": "MeOH → OMe* + H*", "notation": "A star marks what is bound to the surface.", "surface": "bare cubic TaN(100), distorted", "molecules": ["MeOH, methanol"], "series": [{"series": "on several surfaces: MeOH dissociates at a bond to H", "what_changes": "the surface", "here": "bare cubic TaN(100), distorted"}, {"series": "on bare cubic TaN(100), distorted: HY dissociates at a bond to H", "what_changes": "the molecule HY", "here": "MeOH"}], "method": {"slab": "The slab was cut from the bulk crystal, with 3 atomic layers. The lowest is held at the bulk's places. The best arrangements from annealing with the learned potential PET-MAD-S were at most 0.01 eV lower in DFT. The cell has r²SCAN+rVV10's own lattice constants. Real cubic TaN has vacancies. This perfect, thin slab distorts, which lifts one top N in four and lowers the energy by about 0.17 eV for each top Ta. That pattern is this cell's, not a measured one, and an adsorbate can change it. For this record DFT relaxed all but the 32 held atoms of the slab's 96 (Ta₄₈N₄₈), in a periodic cell of 12.41 by 12.41 Å at 90° (1.54 nm²) that is 20 Å high.", "dft": "Plane-wave PAW DFT in our DFT code, with a cutoff of 540 eV (around which the plane waves fade out), a 3×3 mesh of k-points centred on Γ, Gaussian smearing of 0.2 eV and a dipole correction. Each gas is one molecule in a box, at the same cutoff. Structures were converged on r²SCAN+rVV10's own forces, to 0.03 eV/Å unless a doubt says otherwise, by our optimiser, in which a learned potential only chooses the next point. Each energy is then a single point with a search for lower electronic states, magnetic ones included. The values in rev-vdW-DF2 and RPBE are such single points on r²SCAN+rVV10's structures, and not those methods' own minima or saddles. RPBE has no dispersion term, so can put a state that dispersion binds, as it does a large adsorbed molecule, far too high.", "search": "Paths were searched with the potential PET-MAD (PET-MAD-S 1.6, learned from r²SCAN without spin), with D3(BJ) added. From 8 choices of reacting atoms it relaxed 203 poses with the bonds half made, tried to climb from 32 of them to saddles, and drove the bonds from 20 other starts, and found 51 paths, repeats included. The choices were of these sorts: with the molecule's H brought to an N atom bonded to five Ta, and its O to a Ta atom bonded to five N; over one Ta atom; with the molecule's H brought to a Ta atom bonded to five N, and its O to a Ta atom bonded to five N. A second learned potential made 151 further searches for saddles and relaxed 200 poses of the adsorbed gas. The path that is given began as the second potential's proposal. 9 of the lowest paths were then tried in DFT. The record gives one that runs downhill from the gas if there is one, and otherwise the lowest, preferring those without side reactions. Each saddle has a negative curvature in DFT, and was followed down on both sides. A lower path, or another reaction altogether, may exist. Any barrier between the gas and the path's start wasn't searched for in DFT.", "zero_point_terms": "They are harmonic, from the vibrations of 16 atoms at and around the reacting bonds, with all the others held. Each is for r²SCAN+rVV10's own states, and needn't suit a method whose value is between others.", "warnings": "The optimiser's points go through the program's interface for dynamics, which can warn of a trajectory's energy whenever the search jumps to an unrelated structure. A real change of electronic state at a given structure shows against its single point, and is then listed as a doubt."}, "known_errors": ["This sort of step missed our check against measurements. Against 10 barriers from the gas to the dissociation of H₂, CH₄ and NH₃ on elemental metals, derived from experiments, r²SCAN+rVV10 was off by 0.34 eV on average (55% of their mean size), and too low in 9. Of 24 differences over 0.3 eV between those cases, r²SCAN+rVV10 had the right sign in 24, and was off by 0.26 eV (35%) on average. Most of the references are for a rigid face, where ours relaxes. That of H₂ on Ru is on the way in from the gas, where ours is a later saddle. No precursor was checked.", "In 97 random steps of this kind, searched with one potential, a second search with twice the tries found a path more than 0.1 eV lower, or one with no barrier, in 16, where barriers averaged 0.9 eV. Three slower ones hadn't ended, and neither search can find a mechanism that wasn't among its routes.", "On our structures, mostly of non-metals, VASP's single points repeated 133 of r²SCAN+rVV10's barriers to 0.008 eV on average (1% of their mean size), and 159 reaction energies to 0.012 eV (1%). A finer k-mesh moved such values by under 0.01 eV on average (under 1%), and by 0.17 eV at most.", "This face's energies depend on the slab's thickness. Molecules and reactions weren't tested so. ", "Energies are electronic ones, extrapolated to no smearing, with no zero-point, thermal or entropy terms and no spin–orbit coupling. They hold for this slab and coverage, and the slab's size wasn't varied for this case."], "doubts": ["Some of these results are doubtful; see the notes after them."], "reacting_bonds": {"site_and_mechanism": "with the molecule's H brought to an N atom bonded to five Ta, and its O to a Ta atom bonded to five N", "bonds_to_break": ["H102–O98"], "pairs_that_the_search_drew_together": ["H102–N89", "O98–Ta74"]}, "outcome": "One saddle was found on the path.", "values": [{"quantity": "barrier", "definition": "The energy of the saddle less that of the path's start.", "eV": {"r²SCAN+rVV10": 0.24, "rev-vdW-DF2": 0.25, "RPBE": 0.23}, "agreement": "The slab's 2 methods with dispersion span 0.01 eV, or 4% of r²SCAN+rVV10's value.", "zero_point_term_to_add_eV": {"r²SCAN+rVV10": -0.14}}, {"quantity": "saddle's energy from the gas", "definition": "The energy of the saddle less that of the reactants apart. It's negative where the saddle lies below the gas's level.", "eV": {"r²SCAN+rVV10": -1.03, "rev-vdW-DF2": -0.83, "RPBE": -0.17}, "agreement": "The slab's 2 methods with dispersion agree on the sign, and span 0.20 eV, or 19% of r²SCAN+rVV10's value. RPBE, without dispersion, has the same sign as r²SCAN+rVV10.", "zero_point_term_to_add_eV": {"r²SCAN+rVV10": -0.06}}, {"quantity": "reverse barrier", "definition": "The energy of the saddle less that of the path's end.", "eV": {"r²SCAN+rVV10": 0.87, "rev-vdW-DF2": 0.77, "RPBE": 0.81}, "agreement": "The slab's 2 methods with dispersion span 0.10 eV, or 11% of r²SCAN+rVV10's value.", "zero_point_term_to_add_eV": {"r²SCAN+rVV10": -0.12}}, {"quantity": "adsorption energy", "definition": "The energy of the path's start less that of the reactants apart. It's negative where the gas binds, before it reacts. Only places near the reacting sites were searched.", "eV": {"r²SCAN+rVV10": -1.27, "rev-vdW-DF2": -1.08, "RPBE": -0.4}, "agreement": "The slab's 2 methods with dispersion agree on the sign, and span 0.19 eV, or 15% of r²SCAN+rVV10's value. RPBE, without dispersion, has the same sign as r²SCAN+rVV10.", "zero_point_term_to_add_eV": {"r²SCAN+rVV10": 0.08}}, {"quantity": "reaction energy", "definition": "The energy of the path's end less that of the reactants apart. It's negative where the step releases energy. The product is the minimum in which this path ends, and may not be the lowest.", "eV": {"r²SCAN+rVV10": -1.91, "rev-vdW-DF2": -1.59, "RPBE": -0.98}, "agreement": "The slab's 2 methods with dispersion agree on the sign, and span 0.32 eV, or 17% of r²SCAN+rVV10's value. RPBE, without dispersion, has the same sign as r²SCAN+rVV10.", "zero_point_term_to_add_eV": {"r²SCAN+rVV10": 0.05}}, {"quantity": "reaction energy to the lowest product found", "definition": "The same equation's energy, to the lowest product of a separate search over sites and conformers, which a learned potential proposed and DFT relaxed. No path to that product was calculated. This case's series take this value. Its route or site, before it relaxed: with the molecule's H brought to a Ta atom bonded to five N, and its O to a Ta atom bonded to five N. In it Ta74 is bonded to H102, N89, N90, N86, N85 and N58; Ta78 is bonded to O98, N89, N90, N93, N94 and N62; O98 is bonded to C97 and Ta78; H102 is bonded to Ta74.", "eV": {"r²SCAN+rVV10": -2.63, "rev-vdW-DF2": -2.29, "RPBE": -1.67}, "agreement": "The slab's 2 methods with dispersion agree on the sign, and span 0.34 eV, or 13% of r²SCAN+rVV10's value. RPBE, without dispersion, has the same sign as r²SCAN+rVV10."}], "rate_constants": {"about": "log₁₀ of rates in s⁻¹ over one saddle at one site, by harmonic transition-state theory. Each takes its method's energies, and r²SCAN+rVV10's quantum vibrations of the atoms that the zero-point terms cover, with those under 50 cm⁻¹ raised to that. The spread is that of the methods with dispersion. It isn't the whole error, since tunnelling, other paths, anharmonic motion and the other atoms' entropy are left out. None is given where a barrier is too low for the theory, or from a molecule that the method binds by under 3kT. They haven't been checked against measurements, and aren't rates of growth or etching.", "tables": [{"of": "From the path's start over the saddle. The molecule can desorb instead, so this doesn't rank gases by how readily they react.", "rates": [{"celsius": 100, "log10_per_second": {"r²SCAN+rVV10": 11.1, "rev-vdW-DF2": 10.9, "RPBE": 11.2}, "spread_in_decades": 0.2}, {"celsius": 200, "log10_per_second": {"r²SCAN+rVV10": 11.4, "rev-vdW-DF2": 11.2, "RPBE": 11.5}, "spread_in_decades": 0.2}, {"celsius": 300, "log10_per_second": {"r²SCAN+rVV10": 11.6, "rev-vdW-DF2": 11.5, "RPBE": 11.7}, "spread_in_decades": 0.1}, {"celsius": 400, "log10_per_second": {"r²SCAN+rVV10": 11.8, "rev-vdW-DF2": 11.6, "RPBE": 11.8}, "spread_in_decades": 0.2}]}, {"of": "Backwards from the path's end over the saddle.", "rates": [{"celsius": 100, "log10_per_second": {"r²SCAN+rVV10": 2.4, "rev-vdW-DF2": 3.8, "RPBE": 3.2}, "spread_in_decades": 1.4}, {"celsius": 200, "log10_per_second": {"r²SCAN+rVV10": 4.6, "rev-vdW-DF2": 5.8, "RPBE": 5.3}, "spread_in_decades": 1.2}, {"celsius": 300, "log10_per_second": {"r²SCAN+rVV10": 6.1, "rev-vdW-DF2": 7.0, "RPBE": 6.6}, "spread_in_decades": 0.9}, {"celsius": 400, "log10_per_second": {"r²SCAN+rVV10": 7.1, "rev-vdW-DF2": 7.9, "RPBE": 7.5}, "spread_in_decades": 0.8}]}]}, "notes": ["rev-vdW-DF2's values are less sure, since the program warned of the path's start, the saddle and the path's end (density in vacuum).", "In rev-vdW-DF2 the atoms' moments differ much from r²SCAN+rVV10's in the surface before the step, the path's start, the saddle and the path's end.", "RPBE's values are less sure, since the program warned of the path's start, the saddle and the path's end (density in vacuum).", "In RPBE the atoms' moments differ much from r²SCAN+rVV10's in the surface before the step, the path's start, the saddle and the path's end."], "states": {"about": "All of these are r²SCAN+rVV10's, unless a key names another method. An atom's number is its place in the cell, and a bonded neighbour is any atom within about 1.3 times the sum of the covalent radii, which at a saddle can be a mere contact. Energies count from the surface before the step, with any arriving gas far away. An imaginary wavenumber is from DFT's curvature along a direction that the optimiser's model gave, so its size is a lower limit. Stiff vibrations are the harmonic ones above 1300 cm⁻¹, of the atoms around the reacting bonds alone. Atoms' moments are Hirshfeld's. Where a molecule has no bound empty level, its LUMO is a state of its box. A d band's centre is taken from 10 eV below the Fermi level to 5 eV above. The dipole is the whole cell's, and is positive where its positive end is on top.", "in_order": [{"state": "the surface before the step", "is": "a minimum", "bonded_neighbours_Å": {"Ta74": "N58 2.12, N90 2.15, N89 2.19, N86 2.20, N85 2.38", "N89": "Ta73 2.19, Ta74 2.19, Ta78 2.21, Ta77 2.21, Ta46 2.36"}, "bader_charges_e": {"Ta74": 1.82, "N89": -1.76}, "moments_muB": {"cell": 0.12, "Ta74": -0.01, "N89": 0.0}, "work_function_eV": 3.34, "d_band_centres_from_the_fermi_level_eV": {"Ta74": -0.03}, "dipole_e_Å": 0.33}, {"state": "the arriving gas", "is": "a molecule of CH₄O", "lengths_Å": {"H102–O98": 0.96}, "stiff_vibrations_per_cm": [1376, 1474, 1495, 1508, 2990, 3036, 3114, 3831], "bonded_neighbours_Å": {"O98": "H102 0.96, C97 1.42", "H102": "O98 0.96"}, "bader_charges_e": {"O98": -1.11, "H102": 0.56}, "homo_lumo_gap_eV": {"r²SCAN+rVV10": 6.43}}, {"state": "the path's start", "is": "a minimum", "energy_eV": -1.27, "lengths_Å": {"H102–O98": 0.98, "H102–N89": 2.12, "O98–Ta74": 2.23}, "stiff_vibrations_per_cm": [1336, 1456, 1486, 1498, 3025, 3107, 3131, 3493], "bonded_neighbours_Å": {"Ta74": "N58 2.21, N90 2.23, N89 2.24, N85 2.26, N86 2.28, O98 2.23", "N89": "Ta77 2.13, Ta78 2.15, Ta73 2.16, Ta74 2.24, Ta46 2.74", "O98": "H102 0.98, C97 1.44, Ta74 2.23", "H102": "O98 0.98"}, "bader_charges_e": {"Ta74": 1.89, "N89": -1.68, "O98": -1.18, "H102": 0.6, "sum over the atoms from the gas": 0.0}, "moments_muB": {"cell": -0.11, "Ta74": 0.01, "N89": 0.0, "O98": 0.0, "H102": 0.0}, "work_function_eV": 2.94, "dipole_e_Å": 0.73}, {"state": "the saddle", "is": "a saddle", "energy_eV": -1.03, "lengths_Å": {"H102–O98": 1.21, "H102–N89": 1.33, "O98–Ta74": 2.13}, "imaginary_wavenumber_per_cm": 1261, "stiff_vibrations_per_cm": [1465, 1482, 1488, 1596, 2982, 3046, 3074], "bonded_neighbours_Å": {"Ta74": "O98 2.13, N90 2.24, N58 2.25, N85 2.26, N86 2.29, N89 2.31", "N89": "H102 1.33, Ta77 2.15, Ta78 2.19, Ta73 2.23, Ta74 2.31", "O98": "H102 1.21, C97 1.42, Ta74 2.13", "H102": "O98 1.21, N89 1.33"}, "bader_charges_e": {"Ta74": 1.89, "N89": -1.63, "O98": -1.2, "H102": 0.55, "sum over the atoms from the gas": -0.1}, "moments_muB": {"cell": -0.11, "Ta74": 0.0, "N89": 0.0, "O98": 0.0, "H102": 0.0}, "work_function_eV": 3.18, "dipole_e_Å": 0.54, "other_bonds_since_the_reactants": "Ta46–N89 parted"}, {"state": "the path's end", "is": "a minimum", "energy_eV": -1.91, "lengths_Å": {"H102–O98": 2.38, "H102–N89": 1.03, "O98–Ta74": 1.95}, "stiff_vibrations_per_cm": [1457, 1473, 1484, 2899, 2980, 3039, 3267], "bonded_neighbours_Å": {"Ta74": "O98 1.95, N90 2.25, N85 2.25, N86 2.31, N89 2.33, N58 2.36", "N89": "H102 1.03, Ta77 2.18, Ta78 2.24, Ta73 2.26, Ta74 2.33", "O98": "C97 1.40, Ta74 1.95", "H102": "N89 1.03"}, "bader_charges_e": {"Ta74": 2.04, "N89": -1.52, "O98": -1.19, "H102": 0.36, "sum over the atoms from the gas": -0.29}, "moments_muB": {"cell": -0.06, "Ta74": 0.0, "N89": 0.0, "O98": 0.0, "H102": 0.0}, "work_function_eV": 3.23, "dipole_e_Å": 0.52, "other_bonds_since_the_reactants": "Ta46–N89 parted"}]}, "structures": {"about": "Positions in Å of the reacting groups and the atoms that hold them, with the vacuum along +z. The slab is periodic in its plane, so two bonded atoms may be printed a cell apart. The minima and saddles are r²SCAN+rVV10's.", "the path's start": "Ta46 12.49 6.21 8.24; N58 10.83 7.56 8.07; Ta73 10.99 4.75 10.23; Ta74 10.94 7.71 10.27; Ta77 13.83 4.77 10.24; Ta78 13.82 7.64 10.26; N85 9.26 6.19 10.35; N86 9.33 9.32 10.36; N89 12.42 6.18 10.98; N90 12.46 9.33 10.54; C97 10.84 8.86 13.36; O98 10.82 7.70 12.50; H99 11.76 9.43 13.21; H100 9.98 9.46 13.07; H101 10.74 8.54 14.40; H102 11.57 7.11 12.70", "the saddle": "Ta46 12.47 6.22 8.24; N58 10.80 7.57 8.07; Ta73 10.99 4.77 10.24; Ta74 10.94 7.69 10.31; Ta77 13.83 4.77 10.25; Ta78 13.82 7.63 10.26; N85 9.26 6.19 10.35; N86 9.33 9.32 10.35; N89 12.46 6.17 11.15; N90 12.46 9.33 10.52; C97 11.23 8.56 13.37; O98 10.98 7.53 12.43; H99 12.24 8.96 13.26; H100 10.52 9.38 13.20; H101 11.09 8.18 14.38; H102 11.87 6.75 12.19", "the path's end": "Ta46 12.45 6.23 8.26; N58 10.81 7.58 8.12; Ta73 10.99 4.76 10.24; Ta74 10.95 7.67 10.47; Ta77 13.86 4.74 10.22; Ta78 13.82 7.65 10.27; N85 9.25 6.19 10.35; N86 9.33 9.31 10.31; N89 12.50 6.11 11.24; N90 12.46 9.33 10.50; C97 10.46 8.90 13.21; O98 10.81 7.81 12.41; H99 11.12 9.77 13.01; H100 9.42 9.22 13.04; H101 10.57 8.64 14.27; H102 12.50 6.14 12.27"}, "notes_on_the_results": {"doubts": ["The program warned of the electronic state or energy of the lowest product (changed order, density in vacuum, unconfirmed state).", "The program warned of the lowest product in rev-vdW-DF2 (density in vacuum).", "The program warned of the lowest product in RPBE (density in vacuum).", "The program warned of the electronic state or energy of the path's start (changed order, density in vacuum, unconfirmed state).", "The program warned of the electronic state or energy of the saddle (changed order, density in vacuum, unconfirmed state).", "The program warned of the electronic state or energy of the path's end (changed order, density in vacuum)."]}, "run_times": ["search for the step's paths with the learned potential PET-MAD and D3(BJ) (102 atoms): 955 s on 16 vCPUs (AMD EPYC).", "first guesses at the step's saddles with the learned potential PET-MAD and D3(BJ) (102 atoms): 247 s on 16 vCPUs (AMD EPYC).", "searches for saddles and their ends with a learned potential, and not DFT, 3 runs (102 atoms): 18 to 105 s each on one shared H100.", "turning groups about their bonds, with no energies: 3 s on 4 vCPUs (Intel Xeon).", "relaxations with a learned potential, and not DFT, 2 runs (102 atoms): 50 to 64 s each on one shared H100.", "checks of the proposed structures with the learned potential PET-MAD and D3(BJ), 2 runs (102 atoms): 26 to 153 s each on 8 vCPUs (Intel Xeon).", "r²SCAN+rVV10 relaxation in our DFT code, with the learned potential PET-MAD choosing the steps (96 atoms): 1,694 s on 16 vCPUs (Intel Xeon).", "r²SCAN+rVV10 single point in our DFT code, with a search for lower electronic states (96 atoms): 7,808 s on 16 vCPUs (AMD EPYC).", "r²SCAN+rVV10 relaxation of a molecule in our DFT code, with the learned potential PET-MAD choosing the steps (6 atoms): 16 s on 8 vCPUs (AMD EPYC).", "r²SCAN+rVV10 single point of a molecule in our DFT code, with a search for lower electronic states (6 atoms): 18 s on 8 vCPUs (AMD EPYC).", "r²SCAN+rVV10 search for saddles and their ends in our DFT code, with the learned potential PET-MAD choosing the steps (102 atoms): 52,276 s on 32 vCPUs (Intel Xeon).", "r²SCAN+rVV10 single point in our DFT code, with a search for lower electronic states, 9 runs (102 atoms): 1,568 to 4,281 s each on 32 vCPUs (AMD EPYC, AMD EPYC 9755, Intel Xeon).", "r²SCAN+rVV10 relaxation in our DFT code, with the learned potential PET-MAD choosing the steps, 6 runs (102 atoms): 3,207 to 9,068 s each on 32 vCPUs (AMD EPYC, Intel Xeon).", "search for the lowest product with the learned potential PET-MAD and D3(BJ) (102 atoms): 272 s on 16 vCPUs (Intel Xeon).", "rev-vdW-DF2 single point in our DFT code, with a search for lower electronic states, 2 runs (96 to 102 atoms): 413 to 795 s each on 32 vCPUs (AMD EPYC 9755, Intel Xeon).", "RPBE single point in our DFT code, with a search for lower electronic states, 2 runs (96 to 102 atoms): 1,086 to 1,328 s each on 32 vCPUs (AMD EPYC 9755, Intel Xeon).", "rev-vdW-DF2 single point of a molecule in our DFT code, with a search for lower electronic states (6 atoms): 13 s on 8 vCPUs (AMD EPYC).", "RPBE single point of a molecule in our DFT code, with a search for lower electronic states (6 atoms): 7 s on 8 vCPUs (AMD EPYC).", "rev-vdW-DF2 single points on 3 structures in our DFT code, with a search for lower electronic states (102 atoms): 1,281 s on 32 vCPUs (AMD EPYC).", "RPBE single points on 3 structures in our DFT code, with a search for lower electronic states (102 atoms): 4,028 s on 32 vCPUs (AMD EPYC 9755).", "r²SCAN+rVV10 force constants by finite differences in our DFT code, 3 runs (102 atoms): 7,597 to 12,569 s each on 32 vCPUs (AMD EPYC, Intel Xeon).", "r²SCAN+rVV10 force constants by finite differences in our DFT code (6 atoms): 66 s on 8 vCPUs (AMD EPYC).", "r²SCAN+rVV10 force constants by finite differences in our DFT code (96 atoms): 2,974 s on 16 vCPUs (AMD EPYC)."]}